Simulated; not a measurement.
{"formula": "Y2ScAg2", "space_group": "P4/mbm", "property": "magnetic ground state among collinear orders", "method": {"name": "r²SCAN", "program": "dft", "known_error": "On metals with no moment on V to Ni or in an f shell in our tests, it told rightly whether a magnet has a net moment or is an antiferromagnet in 4 of 7, gave moments to 7 of 18 that have no magnetic order, and made weak magnets' moments several times too large. Its competing phases and elements may have used any of our builds. Put on one zero, their energies agreed within 0.13 meV per atom in nine of ten, but about one magnetic run in fifty ended in another state."}, "notes": ["The moments are spins alone, and a site's is that within a sphere whose radius is about 0.4 of its atom's shortest bond.", "The polarisation is averaged over about 0.1 eV.", "r²SCAN can give a metal moments that are too large, or that the real one lacks, and can choose the wrong order."], "caution": "Some of these results are doubtful; see the notes after them.", "values": {"magnetic_order": "ferromagnetic", "kind_of_order_is_decided_in_this_method": false, "net_moment_μB_per_formula_unit": 1.78, "magnetisation_T": 0.17, "site_moments_μB": {"Y": 0.13, "Sc": 0.51, "Ag": 0.04}, "spin_polarisation_at_fermi_level_percent": 0, "list_of_orders": [{"order": "parallel spins", "energy_meV_per_magnetic_atom": 0}, {"order": "spins opposed in none of the Sc–Sc pairs at 3.79 Å and 1/4 at 5.73 Å", "energy_meV_per_magnetic_atom": 21}, {"order": "spins opposed in none of the Sc–Sc pairs at 3.79 Å and half at 5.73 Å (0.4 μB on Sc)", "energy_meV_per_magnetic_atom": 31}, {"order": "spins opposed in none of the Sc–Sc pairs at 3.79 Å and all at 5.73 Å (0.2 μB on Sc)", "energy_meV_per_magnetic_atom": 44}, {"order": "spins opposed in all of the Sc–Sc pairs at 3.79 Å and none at 5.73 Å (0.2 μB on Sc)", "energy_meV_per_magnetic_atom": 50}]}, "structure": {"cell": {"a": 8.105, "c": 3.791}, "sites": [["Y", "4g", 0.168, 0.668, 0], ["Sc", "2b", 0, 0, 0.5], ["Ag", "4h", 0.3713, 0.8713, 0.5]], "relaxed_in": "r²SCAN", "starting_structure": "a calculated one from the Alexandria database"}, "ground_state": {"method": "r²SCAN", "program": "dft", "energy_above_hull_meV_per_atom": 62}, "notes_on_the_results": {"notes": ["By their coarse meshes of k-points, the list's energies can be several meV off.", "The magnetic order is undecided, since the lowest states are too close to rank with confidence. One of them has opposed spins and no net moment, and the values are for another.", "This is the lowest state found from eight collinear starts. The list's distances and energies, per Sc, are from rougher runs with fewer k-points, on the structure relaxed from parallel spins. With the two compared states relaxed and with the full k-points, the best other state (spins opposed in none of the pairs at 3.79 Å and half at 5.73 Å) lies 2.2 meV per Sc higher. Most of the moment lies outside the spheres of the atoms that count as magnetic, so these energies aren't couplings between those atoms' spins. The list leaves out the state without moments, which lies at +51.", "The best other state, which lay at +31 meV per Sc in the rougher runs, has relaxed into a structure that differs from the ground state's by a strain of up to 4.0% and shifts of up to 0.02 Å. A start with parallel spins that is relaxed from there reaches no clearly lower form."]}}